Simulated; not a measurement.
{"formula": "Nb2Se3", "space_group": "P2_1/m", "property": "lattice thermal conductivity", "of": {"temperature_K": 600}, "method": {"name": "the phonons' Boltzmann equation by relaxation times, with three-phonon and isotope scattering but none by electrons, and wave-like tunnelling between branches, on forces from r²SCAN", "program": "The DFT code and phono3py 4.13, with our own scripts for the force constants", "known_error": "In our tests near 300 K, some in PBEsol, crystals that were too anharmonic for this method or had imaginary modes came out at 0.3 to 4 times the measured value."}, "notes": ["In r²SCAN the crystal has no gap, or one of under 0.1 eV. Heat that electrons carry, which is most of a good metal's, is left out, and so is their scattering of phonons. In our test, InAs, InSb and black phosphorus, whose calculated gaps are under 0.1 eV, came within 13% of their measured conductivities. Cu, TiC and θ-TaN came within 15% of the lattice's part in published calculations that have that scattering, but W was 4 times as high. Al was about 2 to 3.5 times as high as published even without it. TiN, HfN, TaC and NbC, which were checked for their high values, were 4 to 9 times as high as published lattice parts.", "An element's sites are numbered in the order in which the structure lists them.", "The supercells' electrons are smeared by 0.2 eV, which weakens any anomaly that comes from the Fermi surface.", "Wavevectors q are in the reciprocal axes of the conventional cell."], "caution": "Some of these results are doubtful; see the notes after them.", "structure": {"cell": {"a": 6.601, "b": 3.471, "c": 9.293, "beta": 104.17}, "sites": [["Nb", "2e", 0.1148, 0.25, 0.1341], ["Nb", "2e", 0.3216, 0.25, 0.5023], ["Se", "2e", 0.5248, 0.25, 0.298], ["Se", "2e", 0.7304, 0.25, 0.0123], ["Se", "2e", 0.9666, 0.25, 0.6576]], "relaxed_in": "r²SCAN", "starting_structure": "a measured one from the Crystallography Open Database"}, "values": {"conductivity_W_per_m_K": null}, "ground_state": {"method": "r²SCAN", "program": "dft", "energy_above_hull_meV_per_atom": 38, "magnetic_order": "none"}, "notes_on_the_results": {"notes": ["The conductivity isn't settled, since the fitted force constants give imaginary phonons, among them one of 36i cm⁻¹ at q = (1/9, 7/17, 3/7) (in the Brillouin zone of P2_1/m), with 72% of its kinetic energy on Nb (68% on Nb1) and 28% on Se (21% on Se2), so the crystal may be unstable at 0 K in this method, though the error from the fit or the k-points can be as large in a soft mode.", "With the imaginary modes simply left out, phono3py gives 0.51 W/(m K) at 600 K, as a mean over directions, with principal values from 0.31 to 0.71. That is by relaxation times and tunnelling, and without four-phonon scattering. It may be far off, and counts as no value. In our test in DFT, five real crystals with modes of up to 110i cm⁻¹ came out at 0.3 to 1.9 times their measured conductivities.", "A separate calculation of its harmonic spectrum, by frozen waves, found no imaginary mode at its own wavevectors."]}, "run_times": {"this_property": ["Drawing of randomly displaced supercells: 1 s on 4 vCPUs (AMD EPYC).", "r²SCAN single point, 146 runs: from 17 s (30 atoms, 36 k-points) to 1.9 min (50 atoms, 48 k-points) on 16 vCPUs (AMD EPYC), summing to 80 min.", "phono3py, harmonic phonons, after a fit of force constants to given forces (10 atoms, 1,071 q-points): 41 s on 16 vCPUs (AMD EPYC).", "phono3py, phonon Boltzmann transport by relaxation times with three-phonon scattering, after a fit of force constants to given forces (10 atoms, 1,071 q-points): 4.0 min on 16 vCPUs (AMD EPYC).", "Together these used 22 vCPU-hours."]}}